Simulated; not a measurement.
{"step": "CH3I* → CH3* + I*", "face": "θ-CuAl₂(001)", "about": "Part of a network of reactions for the thermal atomic layer deposition of CuAl2 on itself. The slab was cut from the crystal at rev-vdW-DF2's lattice (a = 6.044, c = 4.870 Å), and is 7.1 Å thick, with its lowest 55% of atoms held and Al outermost. In rev-vdW-DF2 it had the lowest surface energy of 29 endings of 9 low-index faces that aren't polar, each in its smallest cell, at chemical potentials midway between those of the film's equilibria with its two neighbouring solids. In rev-vdW-DF2's tests of this slab with Cl, CO and an adatom, a finer k-mesh than the energies' moved an energy of adsorption by up to 0.07 eV (5.8%), a wider cell (where the site was the same) by 0.02 eV (1.8%), and more held layers by 0.10 eV (8.0%), where the percentages are of those energies' mean size. The film is taken to be this form of the crystal, though it may grow in another, or be amorphous.", "method": "Plane-wave PAW DFT in our DFT code. rev-vdW-DF2 made the structures and vibrations, from starts that learned potentials proposed, and r²SCAN+rVV10, optB88-vdW and RPBE are single points on those structures. optB88-vdW is close kin to rev-vdW-DF2, so their agreement shows little, and RPBE has no dispersion, so it binds large fragments too weakly. A star marks what is adsorbed. Each fragment is alone in its cell on a clean face, where a film that grows is crowded and rough. Energies are electronic, with no zero-point energy unless they say so. The slab is Al64Cu24, with its lowest 48 atoms held, in a cell of 1.46 nm² by 25 Å, with a dipole correction. Its k-mesh is 3×3 for structures and 3×3 for energies, which are extrapolated from a Gaussian smearing of 0.2 eV. Each energy had a search for lower electronic states. rev-vdW-DF2's also tested for a magnet, and the other methods have spin only where it found one. Wavenumbers are with the slab held still, so by the reduced mass the stretch of a bond to one of its atoms is too low, by up to about half where that atom is much the lighter. Reactants and products are each at their lowest found, and apart, from runs that aren't among those timed here. Free molecules and solids were relaxed in rev-vdW-DF2 too, in cells and meshes of their own, and each method has one cutoff for them and the slab. Atoms count as bonded within 1.22 times the sum of their covalent radii plus 0.1 Å, and hollows of different stacking aren't told apart.", "search": "The learned potential PET-MAD began 18 scans and 40 guesses with the bonds half made, and refined the lowest, which it also tried at 24 other places. Another learned potential climbed from 32 copies of the lowest tops. DFT tried 3 of the lowest paths, and a lower one may exist. Moves between sites and conformers are taken to be faster than the step. One calculator jumped between all these structures, which is the likely cause of any warning on its trajectory's energy.", "known_errors": ["Against 15 barriers of small molecules on Ru, Rh, Ir and NiAl, derived from measurements (three are those of functionals that match molecular beams, one of them RPBE), the mean absolute error was 0.41 eV (46% of the mean size) in rev-vdW-DF2, 0.50 (55%) in r²SCAN+rVV10, 0.35 (39%) in optB88-vdW and 0.16 (18%) in RPBE. On average rev-vdW-DF2 put the 7 from the gas 0.56 eV (77%) too low, the 5 splittings on the surface 0.29 eV (31%) too low and the 3 recombinations 0.28 eV (22%) too high. In rev-vdW-DF2, 29 differences between them of over 0.2 eV (0.87 on average) were 58% off, and 86% had the right sign. So rev-vdW-DF2 missed our pass mark (0.2 eV and 25%, with differences under 50% off and 85% right in sign). RPBE met it. Trends between faces are barely tested. No measured case had a halogen, a precursor or a large ligand, or was on Mo or a silicide.", "A random 162 steps were searched again on PET-MAD alone, about three times as hard and from another seed. In rev-vdW-DF2 its top was over 0.1 eV lower (about 14% of a typical barrier) in 24, and that much higher in 11. Only 10 of the lower ones were converged saddles that lead to the products, and those were at most 0.5 eV lower.", "As a test of the program alone, VASP made r²SCAN+rVV10 single points on the same structures for 1099 steps of smaller fragments without spin. Its barriers differed from our DFT code's by a mean 0.004 eV (0.6% of their mean size), and by at most 0.03."], "outcome": "The top is a saddle that was converged on DFT's forces, with a negative curvature along its mode. DFT relaxations from its two sides gave the structures before and after it. Those could stop at 0.05 eV/Å, so either may be a shelf and no true minimum.", "top_above_the_reactants_eV": {"rev-vdW-DF2": 0.58, "r²SCAN+rVV10": 0.66, "optB88-vdW": 0.55, "RPBE": 0.71, "range": "0.16 eV, 26% of their mean size (0.11 eV without RPBE)"}, "top_above_the_free_molecule_eV": {"rev-vdW-DF2": 0.05, "r²SCAN+rVV10": 0.13, "optB88-vdW": 0.0, "RPBE": 0.62, "range": "0.62 eV, 310% of their mean size (0.13 eV without RPBE)", "signs": "too near zero to tell"}, "reaction_energy_eV": {"rev-vdW-DF2": -1.66, "r²SCAN+rVV10": -1.85, "optB88-vdW": -1.71, "RPBE": -1.57, "range": "0.28 eV, 16% of their mean size (0.19 eV without RPBE)", "signs": "agree"}, "rates": {"about": "By transition-state theory, at kT/h over the highest in free energy of the top and the two sides, with no tunnelling, diffusion or count of equivalent paths. Where two fragments meet, a constant is per site, and is to be multiplied by both coverages. The adsorbate's atoms vibrate harmonically on a rigid slab, with imaginary modes and those under 50 cm⁻¹ raised to that, which understates the entropy of what is loosely bound.", "°C": [200, 300, 400], "forward": {"rev-vdW-DF2_zero_point_change_to_the_top_eV": -0.05, "rev-vdW-DF2_prefactor_over_the_top_at_300_°C_per_s": "9.1e+11", "log10_rate_constant_per_s": {"rev-vdW-DF2": [6.3, 7.3, 8.0], "r²SCAN+rVV10": [5.4, 6.6, 7.4], "optB88-vdW": [6.6, 7.6, 8.3], "RPBE": [4.9, 6.1, 7.0], "range": [1.7, 1.5, 1.3], "range_without_RPBE": [1.2, 1.0, 0.9]}}, "backward": {"rev-vdW-DF2_zero_point_change_to_the_top_eV": -0.02, "rev-vdW-DF2_prefactor_over_the_top_at_300_°C_per_s": "2.2e+12", "log10_rate_constant_per_s": {"rev-vdW-DF2": [-11.4, -7.2, -4.3], "r²SCAN+rVV10": [-14.3, -9.6, -6.3], "optB88-vdW": [-11.7, -7.4, -4.5], "RPBE": [-11.9, -7.6, -4.6], "range": [2.9, 2.4, 2.0], "range_without_RPBE": [2.9, 2.4, 2.0]}}, "from_the_gas": {"about": "Of an ideal gas that is trapped at every collision, and then either leaves or takes this step, on 15 sites a nm².", "collisions_per_site_and_s_at_10_Pa": [6800.0, 6200.0, 5700.0], "log10_chance_per_collision": {"rev-vdW-DF2": [-3.3, -3.1, -2.9], "r²SCAN+rVV10": [-4.1, -3.8, -3.5], "optB88-vdW": [-2.7, -2.6, -2.5], "RPBE": [-9.4, -8.1, -7.2], "range": [6.7, 5.5, 4.7], "range_without_RPBE": [1.4, 1.2, 1.0]}}}, "in_rev-vdW-DF2": {"apart": {"CH3I*": "I to 1 Al", "CH3*": "C to 1 Al", "I*": "I to 2 Al"}, "along_the_path": {"before": {"eV_against_the_top_on_the_structures_mesh": -0.56, "parting_C1–I5_Å": 2.21, "bonded": "I to 1 Al"}, "top": {"eV_against_the_top_on_the_structures_mesh": 0.0, "parting_C1–I5_Å": 2.58, "bonded": "I to 1 Al"}, "after": {"eV_against_the_top_on_the_structures_mesh": -2.2, "parting_C1–I5_Å": 4.11, "bonded": "C to 1 Al; I to 2 Al"}}, "at_the_top": {"bonds_to_the_slab_Å": {"I5–Al(s)": [2.81]}, "own_bonds_Å": {"C1–H2": 1.09, "C1–H3": 1.09, "C1–H4": 1.09, "C1–I5": 2.58}, "bader_charge_e": -0.47, "bader_charges_e": {"C1": -0.22, "H2": 0.04, "H3": 0.06, "H4": 0.03, "I5": -0.38}, "work_function_eV": {"clean": 4.06, "with_it": 4.09}, "largest_move_of_a_slab_atom_Å": 0.27, "wavenumbers_cm-1": "332i 23 35 73 99 168 200 629 755 778 1328 1361 2970 3133 3179", "structure_Å": "C1 0.00 0.00 2.63; H2 -0.89 0.30 2.08; H3 -0.15 -0.57 3.55; H4 0.95 -0.13 2.12; I5 0.57 2.49 2.98; Al(s) 1.00 2.21 0.21"}}, "notes": ["No barrier was sought between the gas and its adsorbed state."], "run_times": ["a search for a fragment's poses with the learned potential PET-MAD (93 atoms): 203 s on 16 vCPUs (AMD EPYC).", "a search for a step's saddles with the learned potential PET-MAD (93 atoms): 753 s on 16 vCPUs (AMD EPYC).", "rev-vdW-DF2 search for a saddle and its ends in our DFT code, with the learned potential PET-MAD choosing the steps, 2 runs (93 atoms): 385 to 2,023 s each on 16 vCPUs (AMD EPYC).", "rev-vdW-DF2 relaxation of a slab in our DFT code (88 atoms): 45 s on 16 vCPUs (AMD EPYC).", "rev-vdW-DF2 single point on a slab in our DFT code, with a search for lower electronic states, 3 runs (88 to 93 atoms): 29 to 303 s each on 16 vCPUs (AMD EPYC).", "r²SCAN+rVV10 single point on a slab in our DFT code, with a search for lower electronic states, 2 runs (88 to 93 atoms): 112 to 223 s each on 16 vCPUs (AMD EPYC).", "optB88-vdW single point on a slab in our DFT code, with a search for lower electronic states, 2 runs (88 to 93 atoms): 32 to 82 s each on 16 vCPUs (AMD EPYC).", "RPBE single point on a slab in our DFT code, with a search for lower electronic states, 2 runs (88 to 93 atoms): 34 to 40 s each on 16 vCPUs (AMD EPYC).", "searches for saddles and their ends with a learned potential, and not DFT (93 atoms): 15 s on one shared H100.", "rev-vdW-DF2 force constants of an adsorbate by finite differences in our DFT code (93 atoms): 951 s on 16 vCPUs (AMD EPYC)."]}